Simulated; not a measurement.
{"property": "formation energy and charge levels of a defect in a 2D semiconductor or insulator", "host": "monolayer MoTe₂ (2H)", "formula": "MoTe2", "defect": "an interstitial of Au inside the layer", "symbol": "Au_i", "series": ["Interstitials in monolayer MoTe₂, with what is put in changing", "Monolayers with Au as an interstitial, with the host changing"], "method": "Plane-wave PAW DFT in our DFT code, on a free-standing monolayer that repeats only in its plane, with no symmetry and no vibrations. r²SCAN+rVV10 made 114 rough relaxations in a cell of 36 sites at one k-point, from different sites, remade bonds, random moves and net spins, and from the lowest neutral shapes among 120 relaxations in a learned potential. The search had no starts from the learned potential PET-MAD. In 3,051 other cases its starts gave a neutral form over 0.1 eV (4% of a typical gap) below the other first starts' in 1.0%, and such a form of another defect in 2.4%. That test covered only neutral states. r²SCAN+rVV10 relaxed the lowest few at each charge in the main cell of 108 sites at Γ, and HSE06, which has no dispersion here, relaxed the lowest few of those, and each charge's shape at the next. r²SCAN+rVV10 also tried HSE06's lowest. rev-vdW-DF2 relaxed only r²SCAN+rVV10's lowest, or failing that HSE06's. Each of these three functionals has its own lattice, which is held. Forces were brought under 0.025 eV/Å. The charges from −2 to +2 were tried. The screened hybrid is a single point on HSE06's structure. It is r²SCAN with a share of exact exchange that follows the sheet's calculated screening, from 5% at short range to 100% at long range. Spin–orbit coupling is only in the values that name it, which are single points with any moment along the normal. Each listed charge's lowest state in the main cell was tested by our DFT code's search for lower electronic states. A charged cell is corrected to a lone defect by our own form of the dielectric-slab correction (after Komsa and others, Phys. Rev. X 4, 031044), with r²SCAN+rVV10's static polarisabilities and the far atoms' potentials.", "lab_check_and_known_error": "This kind missed its lab check for levels, sites and ionisation energies, and passed it for the type of doping. The levels were measured by tunnelling in Mo and W dichalcogenides on substrates, while these sheets are free, and are themselves uncertain by 0.1 to 0.35 eV. With spin–orbit shifts added, HSE06's one-electron levels missed 21 measured depths by 0.30 eV on average (14% of the gap, against a mark of 10%), mostly by being shallower, and ordered 87% of clearly different pairs rightly. Its charge transition levels missed 12 by 0.29 eV (15%), the screened hybrid's by 0.27 (14%), and both ordered only 55% rightly. HSE06 had the measured type of doping in 24 of 26 cases, and the site, shape or spin in 10 of 14, some of them measured on thicker crystals, and two hosts' ionisation energies missed by 3% on average. Before doubtful measurements were set aside those were 25 of 29, 10 of 15 and, for three hosts, 6%. No formation energy was checked against a measurement. In r²SCAN+rVV10, and mostly in Mo and W dichalcogenides, a cell about twice as large moved formation energies and levels by 0.02 eV on average (under 1% of the mean energy or gap), though a shallow carrier's can move by 0.2. In that functional VASP repeated 49 formation energies to 0.02 eV on average (0.7% of their mean size), and 99 levels to under 0.01 eV (0.3% of the gap). In 59 cases from across this kind, a search with three times the starts found an HSE06 state that was over 0.1 eV lower (4% of a typical gap) at 10 of 195 charges, by up to 0.85 eV, though at none in a Mo or W dichalcogenide.", "definitions": "A defect counts as named while its guests stay near their sites and no other atom leaves its own by most of a bond. Other defects of the same atoms, such as swaps, weren't searched in full. Charge transition levels are thermodynamic, between the lowest shapes and spins found at each charge, and include the weakly screened energy of charging a sheet in vacuum. Of the band gaps, only the screened hybrid's and G₀W₀'s have that energy too, so a level just beyond another method's edge (a negative depth) can be inside a free sheet's gap. The screened hybrid's depths can be a few tenths of an eV too large, as its gap is mostly wider than G₀W₀'s and lacks spin–orbit coupling. A substrate or a dielectric would narrow the gap, and make donors and acceptors shallower. A carrier spreads over the cell if its mean weight on the outer half of the atoms is over 60% of that on all. A charge that is only such a carrier isn't counted, and a method that doesn't hold a charge has no value for its levels. A defect that is positive at mid-gap acts as a donor, and one that is negative as an acceptor, while a neutral one may still be a deep trap. There two charges are given where a level lies within 0.1 eV, and a neutral defect's spread carrier counts as given up. The screening length is 2π times the in-plane polarisability. One-electron levels are Kohn–Sham eigenvalues above that method's valence band, aligned by the far atoms with no charge correction. They're among the ten bands on either side of the last filled one, less those that spread over the cell. Without spin or spin–orbit coupling each holds two electrons. HSE06's solid reservoirs have r²SCAN+rVV10's cells, which are scaled to its own minimum unless they hold layers, chains or molecules. In a limit that is rich in one of the host's elements, the monolayer sets the other's, and no further compound is considered. A method in which the monolayer is unstable against its elements has no such limits. Heights count from the bent sheet, and nearest atoms are in Å from the defect's middle, with z along the normal. Moments are Hirshfeld's. A small v is a vacancy.", "notes": ["In HSE06 and r²SCAN+rVV10 neutral Au_i is metastable, since the same atoms are lower as another defect, which is described at the end. No barrier between them was calculated, and no other neutral value is of that form.", "Au_i(+2) has another spin within 0.05 eV in HSE06, so its spin is undecided.", "Au_i(+1) is counted, in r²SCAN+rVV10 and the runs that start from it, with a net spin of 2 μB and another shape. There: One Mo lies in the sheet's middle plane, in a hollow, with 2 Mo at 2.60 Å, 1 Au at 2.69 Å and 6 Te at 2.70 (×2), 2.78 (×2) and 2.84 (×2) Å. One Au lies 1.29 Å sideways from a site of Mo, with 4 Te at 2.67 (×2) and 2.74 (×2) Å and 3 Mo at 2.69, 2.75 and 2.80 Å. From it, that site's other neighbours are 2 Te at 3.95 Å. Of the host's atoms, these have drawn together: Mo–Mo from 3.54 to 3.18 Å.", "Au_i(+1) has another spin within 0.05 eV in HSE06, so its spin is undecided.", "Au_i(+1) has opposed moments in HSE06, which favours them, so it may be a broken-symmetry stand-in for the true spin state. Its largest moment is 0.6 μB there, and 0.6 in r²SCAN+rVV10.", "Au_i(0) has opposed moments in HSE06, which favours them, so it may be a broken-symmetry stand-in for the true spin state. Its largest moment is 0.7 μB there, and 0.6 in r²SCAN+rVV10.", "Au_i(-1) has opposed moments in HSE06, which favours them, so it may be a broken-symmetry stand-in for the true spin state. Its largest moment is 0.7 μB there, and 0.0 in r²SCAN+rVV10, where a search found a state only 4 meV lower, probably with moments.", "Au_i(-2) has opposed moments in HSE06, which favours them, so it may be a broken-symmetry stand-in for the true spin state. Its largest moment is 0.7 μB there, and 0.5 in r²SCAN+rVV10."], "host_values": {"lattice_constants_Å": {"HSE06": [3.512], "r²SCAN+rVV10": [3.54], "rev-vdW-DF2": [3.538]}, "bonds_in_HSE06_Å": {"Mo–Te": [2.7]}, "band_gap_eV": {"HSE06": 1.57, "screened hybrid": 1.9, "r²SCAN+rVV10": 1.17, "rev-vdW-DF2": 1.11, "r²SCAN+rVV10 with spin–orbit coupling": 1.04, "G₀W₀ from r²SCAN, on HSE06's structure": 1.67}, "valence_band_from_the_vacuum_eV": {"HSE06": -5.22, "screened hybrid": -5.4, "r²SCAN+rVV10": -5.08, "rev-vdW-DF2": -5.08, "r²SCAN+rVV10 with spin–orbit coupling": -4.95}, "static_screening_length_in_r²SCAN+rVV10_Å": 67.6, "carriers_trapped_by_the_perfect_sheet": {"about": "In the same cells and methods, the sheet with no defect was searched for a pair of holes or of electrons that traps itself, from joined atoms and broken bonds, and in HSE06 for a single carrier, from a few distortions. A positive depth means that they are lower trapped than in the band, and a negative one that the state is metastable. No barrier to trapping was calculated, and none of this was checked against a measurement.", "states": [{"carriers": "an electron", "structure_in_HSE06": "No bond is made or broken. The largest moment is 0.78 μB, on Mo.", "transition": "(0/-1)", "below_the_conduction_band_eV": {"HSE06": -0.06, "screened hybrid": 0.02}}, {"carriers": "two electrons", "structure_in_HSE06": "No bond is made or broken. The largest moment is 0.80 μB, on Mo.", "transition": "(0/-2)", "below_the_conduction_band_eV": {"HSE06": -0.33, "screened hybrid": -0.24}}]}, "formation_energy_eV_per_formula_unit": {"HSE06": -1.0, "r²SCAN+rVV10": -0.66, "rev-vdW-DF2": -0.53}}, "formation_energy_when_neutral_eV": {"caution": "Some of these results are doubtful; see the notes after them.", "from fcc Au": {"HSE06": 3.29, "r²SCAN+rVV10": 3.24, "rev-vdW-DF2": 3.12}, "notes_on_the_results": {"caution": ["At the charge 0 the same atoms were 1.2 eV lower as another defect, in HSE06, which isn't counted."]}}, "energy_released_as_the_free_neutral_atom_joins_the_sheet_eV": {"HSE06": -0.37, "r²SCAN+rVV10": 0.58, "rev-vdW-DF2": 0.25}, "charge_with_the_Fermi_level_at_mid_gap": {"HSE06": "0", "screened hybrid": "0", "r²SCAN+rVV10": "0", "rev-vdW-DF2": "0"}, "charges_stable_within_the_gap": {"HSE06": [1, 0, -1], "screened hybrid": [1, 0, -1]}, "charge_transition_levels": [{"transition": "(+2/+1)", "caution": "Some of these results are doubtful; see the notes after them.", "from_the_vacuum_eV": {"HSE06": -5.55, "screened hybrid": -5.53, "r²SCAN+rVV10": -5.55, "rev-vdW-DF2": -5.6, "r²SCAN+rVV10 with spin–orbit coupling": -5.54}, "above_the_valence_band_eV": {"HSE06": -0.33, "screened hybrid": -0.13, "r²SCAN+rVV10": -0.48, "rev-vdW-DF2": -0.52, "r²SCAN+rVV10 with spin–orbit coupling": -0.59}, "below_the_conduction_band_eV": {"HSE06": 1.9, "screened hybrid": 2.04, "r²SCAN+rVV10": 1.65, "rev-vdW-DF2": 1.63, "r²SCAN+rVV10 with spin–orbit coupling": 1.63}, "notes_on_the_results": {"caution": ["At the charge +1, r²SCAN+rVV10 has another shape or spin than HSE06, and rev-vdW-DF2 starts from that."]}}, {"transition": "(+1/0)", "caution": "Some of these results are doubtful; see the notes after them.", "from_the_vacuum_eV": {"HSE06": -4.87, "screened hybrid": -4.82, "r²SCAN+rVV10": -4.88, "rev-vdW-DF2": -4.99, "r²SCAN+rVV10 with spin–orbit coupling": -4.85}, "above_the_valence_band_eV": {"HSE06": 0.35, "screened hybrid": 0.58, "r²SCAN+rVV10": 0.2, "rev-vdW-DF2": 0.09, "r²SCAN+rVV10 with spin–orbit coupling": 0.1}, "below_the_conduction_band_eV": {"HSE06": 1.22, "screened hybrid": 1.32, "r²SCAN+rVV10": 0.98, "rev-vdW-DF2": 1.02, "r²SCAN+rVV10 with spin–orbit coupling": 0.94}, "notes_on_the_results": {"caution": ["At the charge +1, r²SCAN+rVV10 has another shape or spin than HSE06, and rev-vdW-DF2 starts from that. At the charge 0 the same atoms were 1.2 eV lower as another defect, in HSE06, which isn't counted."]}}, {"transition": "(0/-1)", "caution": "Some of these results are doubtful; see the notes after them.", "from_the_vacuum_eV": {"HSE06": -4.22, "screened hybrid": -4.19, "r²SCAN+rVV10": -4.23, "rev-vdW-DF2": -4.3, "r²SCAN+rVV10 with spin–orbit coupling": -4.21}, "above_the_valence_band_eV": {"HSE06": 1.0, "screened hybrid": 1.21, "r²SCAN+rVV10": 0.84, "rev-vdW-DF2": 0.78, "r²SCAN+rVV10 with spin–orbit coupling": 0.73}, "below_the_conduction_band_eV": {"HSE06": 0.57, "screened hybrid": 0.69, "r²SCAN+rVV10": 0.33, "rev-vdW-DF2": 0.33, "r²SCAN+rVV10 with spin–orbit coupling": 0.3}, "notes_on_the_results": {"caution": ["At the charge 0 the same atoms were 1.2 eV lower as another defect, in HSE06, which isn't counted."]}}, {"transition": "(-1/-2)", "from_the_vacuum_eV": {"HSE06": -3.52, "screened hybrid": -3.46, "r²SCAN+rVV10": -3.53, "rev-vdW-DF2": -3.49, "r²SCAN+rVV10 with spin–orbit coupling": -3.5}, "above_the_valence_band_eV": {"HSE06": 1.7, "screened hybrid": 1.94, "r²SCAN+rVV10": 1.55, "rev-vdW-DF2": 1.59, "r²SCAN+rVV10 with spin–orbit coupling": 1.45}, "below_the_conduction_band_eV": {"HSE06": -0.13, "screened hybrid": -0.04, "r²SCAN+rVV10": -0.38, "rev-vdW-DF2": -0.48, "r²SCAN+rVV10 with spin–orbit coupling": -0.41}, "notes_on_the_results": {"caution": ["In HSE06 and the screened hybrid the perfect sheet's own level for trapped electrons is deeper than this one or within 0.2 eV of it, so in this step the defect holds them little better, if at all."]}}], "agreement_of_the_methods": "HSE06, r²SCAN+rVV10 and rev-vdW-DF2 agree on the sign of the formation energy from the elements, and span 0.17 eV, or 5% of the largest. HSE06, screened hybrid, r²SCAN+rVV10 and rev-vdW-DF2 agree on its charge at mid-gap. From the vacuum, the 4 functionals' (+2/+1) levels span 0.07 eV, or 4% of HSE06's gap. From the vacuum, the 4 functionals' (+1/0) levels span 0.17 eV, or 11% of HSE06's gap. From the vacuum, the 4 functionals' (0/-1) levels span 0.11 eV, or 7% of HSE06's gap. From the vacuum, the 4 functionals' (-1/-2) levels span 0.07 eV, or 4% of HSE06's gap.", "states": [{"charge": 2, "method": "HSE06", "net_spin_μB": 3, "structure": "One Mo lies in the sheet's middle plane, in a hollow, with 2 Mo at 2.58 Å, 1 Au at 2.69 Å and 6 Te at 2.69 (×2), 2.76 (×2) and 2.82 (×2) Å. One Au lies 1.32 Å sideways from a site of Mo, with 6 Te at 2.67 (×2), 2.75 (×2) and 3.25 (×2) Å and 3 Mo at 2.69, 2.77 and 2.80 Å. From it, that site's other neighbours are 2 Te at 3.93 Å.", "largest_moments_μB": ["Mo 0.52", "Mo 0.49", "Mo 0.48", "Mo 0.37", "Te 0.23", "Te 0.23", "Mo 0.19"], "Bader_charges_e": ["Mo +0.65", "Au -0.50"], "one_electron_levels_in_the_gap_eV": {"HSE06": ["0.05: up, filled, 59% on Te, 30% on Mo, 10% on Au", "0.78: up, empty, 66% on Mo, 30% on Te", "1.11: up, empty, 67% on Mo, 30% on Te", "1.36: up, empty, 61% on Mo, 38% on Te", "1.46: up, empty, 77% on Mo, 22% on Te", "1.56: up, empty, 56% on Mo, 40% on Te", "0.70: down, empty, 63% on Mo, 31% on Te, 6% on Au", "0.76: down, empty, 58% on Te, 31% on Mo, 11% on Au", "0.93: down, empty, 68% on Mo, 30% on Te", "1.07: down, empty, 70% on Mo, 27% on Te", "1.50: down, empty, 78% on Mo, 21% on Te", "1.54: down, empty, 61% on Mo, 38% on Te"], "r²SCAN+rVV10 with spin–orbit coupling": ["0.21: empty", "0.32: empty", "0.45 (×2): empty", "0.60: empty", "0.74: empty", "0.87: empty", "0.96: empty", "1.00 (×2): empty"]}, "charge_correction_eV": 2.59, "nearest_atoms": ["Mo -1.40 0.37 0.00", "Au 1.28 0.13 -0.01", "Mo -3.72 -0.76 0.00", "Mo -1.63 2.95 0.00", "Te 2.10 -1.71 1.76", "Te 2.11 -1.71 -1.76", "Te -1.76 -1.60 1.79", "Te -1.76 -1.60 -1.79", "Te 0.08 1.80 -1.83", "Te 0.08 1.80 1.83", "Mo 3.94 -0.62 0.00", "Mo 1.88 2.87 0.00", "Te -3.36 1.48 1.70", "Te -3.36 1.48 -1.70", "Te 3.64 1.54 -1.73", "Te 3.64 1.54 1.73", "Mo -1.76 -3.65 0.00", "Mo 2.00 -3.76 0.00"], "next_states_found": [{"higher_by_eV": {"HSE06": 0.0}, "net_spin_μB": 1, "structure": "One Mo lies in the sheet's middle plane, in a hollow, with 2 Mo at 2.60 Å, 6 Te at 2.70 (×3), 2.81, 2.84 and 2.86 Å and 1 Au at 2.81 Å. One Au lies 0.65 Å from the sheet's middle plane, in a hollow, with 5 Te at 2.59, 2.66, 2.72, 2.83 and 3.27 Å and 3 Mo at 2.75 (×2) and 2.81 Å. A site of Mo is empty, and around it Te–Te is 3.48, 3.55, 3.59, 3.79 (×2), 3.85, 3.95, 4.04 and 4.50 Å, against 3.51 and 3.57 Å in the perfect sheet. The sheet bends by 0.1 Å across the cell."}, {"higher_by_eV": {"HSE06": 0.02}, "net_spin_μB": 1, "structure": "One Mo lies in the sheet's middle plane, in a hollow, with 2 Mo at 2.58 Å, 1 Au at 2.69 Å and 6 Te at 2.69 (×2), 2.75 (×2) and 2.82 (×2) Å. One Au lies 1.32 Å sideways from a site of Mo, with 6 Te at 2.67 (×2), 2.75 (×2) and 3.25 (×2) Å and 3 Mo at 2.69, 2.77 and 2.80 Å. From it, that site's other neighbours are 2 Te at 3.94 Å. Its moments are opposed (a broken-symmetry state), so this isn't a true gap between multiplets."}]}, {"charge": 1, "method": "HSE06", "net_spin_μB": 0, "structure": "One Mo lies in the sheet's middle plane, in a hollow, with 2 Mo at 2.59 Å, 6 Te at 2.70 (×3), 2.81, 2.83 and 2.85 Å and 1 Au at 2.76 Å. One Au lies 0.58 Å along the normal and 1.37 Å sideways from a site of Mo, with 5 Te at 2.59, 2.66, 2.73, 2.95 and 3.23 Å and 3 Mo at 2.74, 2.76 and 2.81 Å. From it, that site's other neighbours are 2 Te at 3.69 and 4.27 Å.", "largest_moments_μB": ["Mo 0.56", "Mo -0.46", "Mo 0.45", "Mo -0.39", "Mo -0.21", "Mo 0.21", "Mo -0.12"], "Bader_charges_e": ["Mo +0.67", "Au -0.51"], "one_electron_levels_in_the_gap_eV": {"HSE06": ["0.13: up, filled, 52% on Te, 40% on Mo, 8% on Au", "0.91: up, empty, 59% on Mo, 36% on Te, 5% on Au", "1.04: up, empty, 69% on Mo, 26% on Te", "1.37: up, empty, 69% on Mo, 29% on Te", "1.48: up, empty, 65% on Mo, 34% on Te", "1.53: up, empty, 79% on Mo, 20% on Te", "0.00: down, filled, 51% on Mo, 42% on Te, 7% on Au", "0.18: down, filled, 48% on Mo, 45% on Te, 6% on Au", "0.92: down, empty, 64% on Mo, 32% on Te", "1.08: down, empty, 71% on Mo, 26% on Te", "1.45: down, empty, 62% on Mo, 36% on Te", "1.49: down, empty, 74% on Mo, 25% on Te"], "r²SCAN+rVV10 with spin–orbit coupling": ["0.05 (×2): filled", "0.10: filled", "0.40: empty", "0.52 (×2): empty", "0.63: empty", "0.88: empty", "0.92: empty", "1.00 (×2): empty"]}, "charge_correction_eV": 0.65, "nearest_atoms": ["Mo -1.37 0.39 -0.02", "Au 1.29 0.12 -0.69", "Te 1.85 -1.56 1.39", "Te -0.06 1.91 -1.98", "Mo -1.66 2.97 0.01", "Mo -3.71 -0.75 0.00", "Te 2.22 -1.89 -2.16", "Te 0.06 1.79 1.78", "Te -1.76 -1.61 1.74", "Te -1.78 -1.59 -1.80", "Mo 3.88 -0.66 -0.19", "Mo 1.80 2.81 -0.09", "Te -3.40 1.49 -1.67", "Te -3.36 1.48 1.71", "Te 3.59 1.55 -1.86", "Te 3.55 1.46 1.59", "Mo -1.77 -3.67 -0.04", "Mo 1.96 -3.75 -0.15"], "next_states_found": [{"higher_by_eV": {"HSE06": 0.0}, "net_spin_μB": 2, "structure": "One Mo lies in the sheet's middle plane, in a hollow, with 2 Mo at 2.59 Å, 6 Te at 2.69 (×3), 2.81, 2.83 and 2.85 Å and 1 Au at 2.75 Å. One Au lies 0.56 Å along the normal and 1.35 Å sideways from a site of Mo, with 5 Te at 2.59, 2.66, 2.73, 2.98 and 3.22 Å and 3 Mo at 2.75 (×2) and 2.82 Å. From it, that site's other neighbours are 2 Te at 3.67 and 4.24 Å."}, {"higher_by_eV": {"HSE06": 0.04}, "net_spin_μB": 2, "structure": "One Mo lies in the sheet's middle plane, in a hollow, with 2 Mo at 2.58 Å, 1 Au at 2.68 Å and 6 Te at 2.69 (×2), 2.76 (×2) and 2.82 (×2) Å. One Au lies 1.29 Å sideways from a site of Mo, with 4 Te at 2.66 (×2) and 2.73 (×2) Å and 3 Mo at 2.68, 2.74 and 2.80 Å. From it, that site's other neighbours are 2 Te at 3.93 Å."}]}, {"charge": 0, "method": "HSE06", "net_spin_μB": 1, "structure": "One Mo lies in the sheet's middle plane, in a hollow, with 2 Mo at 2.59 Å, 6 Te at 2.69 (×3), 2.81, 2.83 and 2.85 Å and 1 Au at 2.77 Å. One Au lies 0.59 Å from the sheet's middle plane, in a hollow, with 5 Te at 2.59, 2.66, 2.76, 2.92 and 3.22 Å and 3 Mo at 2.72, 2.77 and 2.79 Å. A site of Mo is empty, and around it Te–Te is 3.54, 3.57, 3.60, 3.75, 3.81, 3.84, 3.91, 3.98 and 4.45 Å, against 3.51 and 3.57 Å in the perfect sheet.", "largest_moments_μB": ["Mo 0.72", "Mo -0.69", "Mo 0.40", "Mo 0.25", "Mo 0.22", "Te 0.18", "Mo -0.09"], "Bader_charges_e": ["Mo +0.67", "Au -0.52"], "one_electron_levels_in_the_gap_eV": {"HSE06": ["0.00: up, filled, 57% on Mo, 38% on Te, 5% on Au", "0.21: up, filled, 65% on Mo, 32% on Te", "0.29: up, filled, 47% on Mo, 47% on Te, 6% on Au", "1.01: up, empty, 66% on Mo, 30% on Te", "1.47: up, empty, 63% on Mo, 34% on Te", "1.51: up, empty, 74% on Mo, 25% on Te", "0.15: down, filled, 52% on Te, 39% on Mo, 8% on Au", "0.25: down, filled, 62% on Mo, 35% on Te", "1.01: down, empty, 59% on Mo, 34% on Te, 7% on Au", "1.12: down, empty, 67% on Mo, 30% on Te", "1.54 (×2): down, empty, 71% on Mo, 27% on Te"], "r²SCAN+rVV10 with spin–orbit coupling": ["0.16 (×2): filled", "0.25 (×2): filled", "0.61: empty", "0.65: empty", "0.71: empty", "0.96: empty"]}, "nearest_atoms": ["Mo -1.38 0.38 -0.04", "Au 1.30 0.14 -0.71", "Te 1.83 -1.57 1.39", "Te -0.07 1.92 -1.99", "Mo -1.68 2.95 0.01", "Mo -3.71 -0.77 -0.01", "Te 2.19 -1.91 -2.15", "Te -1.77 -1.60 -1.81", "Te -1.75 -1.61 1.73", "Te 0.06 1.78 1.76", "Mo 3.85 -0.67 -0.20", "Mo 1.80 2.81 -0.10", "Te -3.41 1.47 -1.68", "Te -3.37 1.46 1.70", "Te 3.59 1.54 -1.87", "Te 3.54 1.45 1.59", "Mo -1.79 -3.67 -0.05", "Mo 1.97 -3.77 -0.15"], "next_states_found": [{"higher_by_eV": {"HSE06": 0.03}, "net_spin_μB": 1, "structure": "One Mo lies in the sheet's middle plane, in a hollow, with 2 Mo at 2.58 Å, 1 Au at 2.68 Å and 6 Te at 2.68 (×2), 2.76 (×2) and 2.82 (×2) Å. One Au lies 1.31 Å sideways from a site of Mo, with 4 Te at 2.65 (×2) and 2.73 (×2) Å and 3 Mo at 2.68, 2.74 and 2.79 Å. From it, that site's other neighbours are 2 Te at 3.93 Å. Its moments are opposed (a broken-symmetry state), so this isn't a true gap between multiplets."}, {"higher_by_eV": {"HSE06": 0.04}, "net_spin_μB": 1, "structure": "One Mo lies in the sheet's middle plane, in a hollow, with 2 Mo at 2.58 Å, 6 Te at 2.69 (×2), 2.70, 2.77 and 2.83 (×2) Å and 1 Au at 2.73 Å. One Au lies 0.37 Å along the normal and 1.30 Å sideways from a site of Mo, with 5 Te at 2.62, 2.67, 2.72, 3.04 and 3.14 Å and 3 Mo at 2.71, 2.73 and 2.81 Å. From it, that site's other neighbours are 2 Te at 3.73 and 4.11 Å."}]}, {"charge": -1, "method": "HSE06", "net_spin_μB": 0, "structure": "One Mo lies in the sheet's middle plane, in a hollow, with 2 Mo at 2.58 and 2.60 Å, 6 Te at 2.68 (×3), 2.78 and 2.83 (×2) Å and 1 Au at 2.72 Å. One Au lies 0.36 Å along the normal and 1.33 Å sideways from a site of Mo, with 5 Te at 2.61, 2.67, 2.71, 3.01 and 3.11 Å and 3 Mo at 2.71 (×2) and 2.82 Å. From it, that site's other neighbours are 2 Te at 3.73 and 4.11 Å.", "largest_moments_μB": ["Mo 0.74", "Mo -0.74", "Mo -0.30", "Mo 0.21", "Mo 0.10", "Mo -0.07", "Mo 0.06"], "Bader_charges_e": ["Mo +0.67", "Au -0.50"], "one_electron_levels_in_the_gap_eV": {"HSE06": ["0.22: up, filled, 65% on Mo, 33% on Te", "0.43 (×2): up, filled, 48% on Mo, 44% on Te, 8% on Au", "1.16: up, empty, 67% on Mo, 30% on Te", "0.25: down, filled, 66% on Mo, 32% on Te", "0.31: down, filled, 53% on Mo, 39% on Te, 8% on Au", "0.50: down, filled, 46% on Te, 45% on Mo, 9% on Au", "1.14: down, empty, 67% on Mo, 29% on Te"], "r²SCAN+rVV10 with spin–orbit coupling": ["0.21 (×2): filled", "0.31 (×2): filled", "0.40 (×2): filled", "0.76 (×2): empty"]}, "charge_correction_eV": 0.63, "nearest_atoms": ["Mo -1.39 0.39 0.01", "Au 1.29 0.10 -0.43", "Mo -1.66 2.96 0.03", "Mo -3.72 -0.76 0.01", "Te 0.02 1.85 -1.90", "Te 1.95 -1.60 1.57", "Te 2.18 -1.81 -2.06", "Te -1.73 -1.60 1.76", "Te -1.75 -1.58 -1.78", "Te 0.10 1.79 1.77", "Mo 3.89 -0.62 -0.15", "Te -3.38 1.48 -1.66", "Mo 1.88 2.84 -0.06", "Te -3.36 1.48 1.72", "Te 3.65 1.57 -1.82", "Te 3.61 1.50 1.63", "Mo -1.79 -3.66 -0.03", "Mo 2.02 -3.73 -0.12"], "next_states_found": [{"higher_by_eV": {"HSE06": 0.07}, "net_spin_μB": 2, "structure": "One Mo lies in the sheet's middle plane, in a hollow, with 2 Mo at 2.59 Å, 6 Te at 2.68 (×2), 2.70, 2.78, 2.81 and 2.83 Å and 1 Au at 2.72 Å. One Au lies 0.37 Å along the normal and 1.26 Å sideways from a site of Mo, with 5 Te at 2.62, 2.66, 2.70, 3.04 and 3.17 Å and 3 Mo at 2.72, 2.74 and 2.87 Å. From it, that site's other neighbours are 2 Te at 3.68 and 4.09 Å. Its moments are opposed (a broken-symmetry state), so this isn't a true gap between multiplets."}, {"higher_by_eV": {"HSE06": 0.09}, "net_spin_μB": 0, "structure": "One Mo lies in the sheet's middle plane, in a hollow, with 2 Mo at 2.59 Å, 6 Te at 2.69 (×3), 2.78, 2.82 and 2.84 Å and 1 Au at 2.72 Å. One Au lies 0.37 Å along the normal and 1.37 Å sideways from a site of Mo, with 5 Te at 2.60, 2.66, 2.73, 3.01 and 3.07 Å and 3 Mo at 2.70, 2.72 and 2.79 Å. From it, that site's other neighbours are 2 Te at 3.74 and 4.11 Å."}]}, {"charge": -2, "method": "HSE06", "net_spin_μB": 1, "structure": "One Mo lies in the sheet's middle plane, in a hollow, with 2 Mo at 2.58 Å, 6 Te at 2.69 (×2), 2.71 (×2) and 2.79 (×2) Å and 1 Au at 2.72 Å. One Au lies 0.08 Å along the normal and 1.31 Å sideways from a site of Mo, with 5 Te at 2.70 (×2), 2.71, 2.80 and 3.23 Å and 3 Mo at 2.71 (×2) and 2.84 Å. From it, that site's other neighbours are 2 Te at 3.84 and 3.91 Å.", "largest_moments_μB": ["Mo 0.71", "Mo -0.64", "Mo 0.59", "Mo 0.31", "Mo 0.28", "Mo -0.13", "Mo -0.11"], "Bader_charges_e": ["Mo +0.65", "Au -0.48"], "one_electron_levels_in_the_gap_eV": {"HSE06": ["0.28: up, filled, 68% on Mo, 30% on Te", "0.40: up, filled, 64% on Mo, 30% on Te, 6% on Au", "0.60: up, filled, 55% on Te, 34% on Mo, 11% on Au", "0.67: up, filled, 67% on Mo, 29% on Te", "1.48: up, empty, 77% on Mo, 21% on Te", "0.31: down, filled, 69% on Mo, 31% on Te", "0.53: down, filled, 63% on Mo, 31% on Te, 7% on Au", "0.61: down, filled, 58% on Te, 30% on Mo, 12% on Au", "1.40: down, empty, 68% on Mo, 29% on Te"], "r²SCAN+rVV10 with spin–orbit coupling": ["0.21: filled", "0.32: filled", "0.38 (×2): filled", "0.47 (×2): filled", "0.61: filled", "0.94: empty"]}, "charge_correction_eV": 2.57, "nearest_atoms": ["Mo -1.41 0.41 0.00", "Au 1.29 0.08 -0.10", "Mo -3.72 -0.75 0.00", "Mo -1.66 2.99 0.00", "Te -1.72 -1.61 1.74", "Te -1.73 -1.61 -1.75", "Te 2.12 -1.73 -1.90", "Te 2.07 -1.69 1.79", "Te 0.09 1.80 1.77", "Mo 3.90 -0.63 -0.03", "Te 0.07 1.81 -1.79", "Te -3.35 1.48 -1.70", "Te -3.35 1.47 1.71", "Mo 1.94 2.85 -0.01", "Te 3.66 1.53 -1.75", "Te 3.65 1.52 1.71", "Mo -1.77 -3.69 -0.01", "Mo 2.04 -3.73 -0.02"], "next_states_found": [{"higher_by_eV": {"HSE06": 0.14}, "net_spin_μB": 3, "structure": "One Mo lies in the sheet's middle plane, in a hollow, with 2 Mo at 2.58 Å, 6 Te at 2.68 (×2), 2.71 (×2) and 2.79 (×2) Å and 1 Au at 2.73 Å. One Au lies 0.06 Å along the normal and 1.28 Å sideways from a site of Mo, with 5 Te at 2.70 (×2), 2.72, 2.79 and 3.26 Å and 3 Mo at 2.73 (×2) and 2.87 Å. From it, that site's other neighbours are 2 Te at 3.84 and 3.90 Å."}]}], "lowest_neutral_shapes_of_the_search": [{"method": "r²SCAN+rVV10, roughly, in the small cell", "above_the_lowest_eV": 0.0, "net_spin_μB": 1, "structure": "One Mo lies in the sheet's middle plane, in a hollow, with 2 Mo at 2.59 Å, 6 Te at 2.70 (×3), 2.77 and 2.83 (×2) Å and 1 Au at 2.72 Å. One Au lies 0.24 Å along the normal and 1.33 Å sideways from a site of Mo, with 5 Te at 2.65, 2.69, 2.73, 2.93 and 3.13 Å and 3 Mo at 2.70, 2.72 and 2.80 Å. From it, that site's other neighbours are 2 Te at 3.80 and 4.06 Å."}, {"method": "r²SCAN+rVV10, roughly, in the small cell", "above_the_lowest_eV": 0.32, "net_spin_μB": 1, "structure": "One Au lies 0.96 Å from the sheet's middle plane, in a hollow, with 3 Mo at 2.54 and 2.58 (×2) Å and 3 Te at 2.58 (×2) and 2.60 Å. Of the host's atoms, these have drawn apart: Mo–Te from 2.72 to 3.19 Å and Mo–Te from 2.72 to 3.20 Å."}, {"method": "r²SCAN+rVV10, roughly, in the small cell", "above_the_lowest_eV": 0.37, "net_spin_μB": 1, "structure": "One Au lies 1.02 Å from the sheet's middle plane, in a hollow, with 3 Te at 2.56, 2.58 and 2.63 Å and 3 Mo at 2.56, 2.59 and 2.61 Å. Of the host's atoms, these have drawn together: Mo–Mo from 3.54 to 3.12 Å. Of the host's atoms, these have drawn apart: Mo–Te from 2.72 to 3.63 Å."}], "the_same_neutral_atoms_as_another_defect": {"lower_by_eV": {"HSE06": 1.17, "r²SCAN+rVV10": 0.81}, "method": "HSE06", "net_spin_μB": 1, "structure": "One Au lies 2.10 Å beyond the sheet's outer plane of atoms, in a hollow, with 3 Te at 2.93 Å."}, "run_times": ["r²SCAN+rVV10 single point in our DFT code (36 atoms): 14 s on 4 vCPUs (AMD EPYC).", "r²SCAN+rVV10 rough relaxations of the search, up to eight in turn, in our DFT code, 27 runs (37 atoms): 61 to 2,368 s each on 4 vCPUs (AMD EPYC 9755).", "relaxations with a learned potential, and not DFT (37 atoms): 4 s on one shared H100.", "r²SCAN+rVV10 single point in our DFT code, 7 runs (108 to 109 atoms): 43 to 291 s each on 16 vCPUs (AMD EPYC, AMD EPYC 9755).", "r²SCAN+rVV10 relaxation in our DFT code, 19 runs (109 atoms): 202 to 605 s each on 16 vCPUs (AMD EPYC 9755, Intel Xeon 6975P-C).", "HSE06 single point in our DFT code (108 atoms): 14 s on one H100.", "HSE06 relaxation in our DFT code, 26 runs (109 atoms): 15 to 54 s each on one H100.", "r²SCAN+rVV10 search for a lower electronic state in our DFT code, 9 runs (109 atoms): 531 to 2,039 s each on 16 vCPUs (AMD EPYC 9755, Intel Xeon 6975P-C, Intel Xeon Platinum 8375C).", "HSE06 search for a lower electronic state in our DFT code, 9 runs (109 atoms): 54 to 70 s each on one H100.", "screened hybrid single point in our DFT code (108 atoms): 31 s on one H200.", "screened hybrid single point with a search for a lower electronic state in our DFT code, 5 runs (109 atoms): 154 to 204 s each on one H100.", "rev-vdW-DF2 single point in our DFT code (108 atoms): 26 s on 16 vCPUs (AMD EPYC).", "rev-vdW-DF2 relaxation with a search for a lower electronic state in our DFT code, 5 runs (109 atoms): 162 to 629 s each on 16 vCPUs (AMD EPYC 9755).", "r²SCAN+rVV10 spin–orbit single point in our DFT code (108 atoms): 15 s on one H200.", "r²SCAN+rVV10 spin–orbit single point with a search for a lower electronic state in our DFT code, 5 runs (109 atoms): 24 to 67 s each on one H100."]}